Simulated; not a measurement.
{"formula": "BaBi2O4", "space_group": "C2/m", "property": "point defect", "of": {"defect": "interstitial H"}, "method": {"name": "DD-RSH-CAM supercell at one k-point, with the atoms held where r²SCAN+rVV10 left them after a search in PBEsol, and corrected for its size", "program": "VASP 6.6.1, with our DFT code for the band gap and the permittivities, and pydefect 0.10.1 for the correction", "known_error": "Hydrogen's levels were 0.13 eV from measured ones on average in eight semiconductors, though in wide gaps it came out deep where a shallow state is also seen."}, "notes": ["Charges from +1 to −1 were calculated, in a supercell of 56 atoms whose images lie 10.7 Å apart. There, at one mean-value k-point, away from Γ, VASP relaxed eleven defect structures with PBEsol, and then, with r²SCAN+rVV10, the best at each charge that the defect held. A relaxation stops, often at its first step in the second functional, once it is predicted to gain under 4 meV more in the first or 8 meV in the second, and that gain is counted. One that runs out of steps may have up to 50 meV left. The size correction (after Kumagai and Oba) uses a static permittivity of 9 to 38 by axis.", "Only its likeliest places were calculated, so a lower one may have been missed. Only the nearest neighbours are listed, so longer bonds may be left out.", "In our tests on nine oxides of Zn, Cd or main-group metals, DD-RSH-CAM's gap was always wider than the measured one, by 0.7 eV on average. So this gap may be too wide, and levels may lie nearer one edge or both than is given.", "The remaining notes are on the crystal's structure and ground state.", "Without spin–orbit coupling, a wide gap in r²SCAN+rVV10 of an oxide of Bi is typically within about 10% of the measured edge of absorption.", "With spin–orbit coupling a gap in r²SCAN+rVV10 is usually too narrow, so it needn't be nearer the real one than the gap without."], "caution": "The crystal's structure or ground state is in some doubt; see the notes after the results.", "values": {"host_band_gap_eV": 4.54, "stable_charges": [1, -1], "transition_levels": [{"charges": "+1/-1", "above_valence_band_eV": 4.08, "below_conduction_band_eV": 0.46}]}, "structure": {"cell": {"a": 19.614, "b": 4.425, "c": 6.076, "beta": 91.65}, "sites": [["Ba", "4i", 0.232, 0, 0.2672], ["Bi", "4i", 0.0993, 0, 0.8142], ["Bi", "4i", 0.4296, 0, 0.736], ["O", "4i", 0.0843, 0, 0.165], ["O", "4i", 0.2022, 0, 0.8403], ["O", "4i", 0.3367, 0, 0.5785], ["O", "4i", 0.4033, 0, 0.0739]], "relaxed_in": "r²SCAN+rVV10", "starting_structure": "a calculated one, made by putting other elements into a structure from the Materials Project or the Crystallography Open Database and relaxing it with the learned potential PET-OMat"}, "ground_state": {"method": "r²SCAN+rVV10", "program": "our DFT code", "energy_above_hull_meV_per_atom": 0, "magnetic_order": "none"}, "notes_on_the_results": {"notes": ["VASP then ran DD-RSH-CAM on three of the defect's structures and on the perfect cell, with the atoms held. Those are the states that were stable in r²SCAN or might become so, and the hybrid hasn't tested any other charge. The valence-band top is the perfect cell's highest level, moved by r²SCAN's step from its k-point to the true top, and the gap of 4.5 eV is DD-RSH-CAM's by our DFT code. These values leave out spin–orbit coupling, which narrows the ground state's gap by 0.16 eV. DD-RSH-CAM's share of exact exchange falls from 100% at short range to 21% at long range, which is the inverse of the crystal's electronic permittivity, and is half way between at 0.4 Å.", "As the Fermi level rises through the gap, the defect's charge goes from +1 to −1. (+1/−1) lies 4.08 eV above the valence-band top and 0.46 eV below the conduction-band bottom. It takes more than one electron at once (negative U), and there the charge 0 lies 0.43 eV higher by a hydrogen-like estimate.", "Counting from the valence-band top, the study from r²SCAN+rVV10's energies, in HSE06's gap of 3.7 eV, has (+1/−1) at 3.16 eV. That puts (+1/−1) 0.56 eV below HSE06's conduction-band bottom.", "At a charge of +1, it has 1 O at 0.98 Å. At a charge of −1, it has 4 Bi at 2.45 to 2.77 Å and 2 O at 2.78 Å.", "The remaining notes are on the crystal's structure and ground state.", "The crystal's relaxation moved far from the starting structure."]}, "run_times": {"this_property": ["Our DFT code, r²SCAN DFPT permittivity and Born charges with their ground state (14 atoms, 36 k-points, further k-points of its own for the field's response): 69 s on 4 vCPUs (Intel Xeon Platinum 8259CL).", "Our DFT code, RPA@r²SCAN dielectric matrix at one q-point with its ground state (14 atoms, 4 k-points, 1,100 empty bands, 150 eV screening cutoff): 29 s on 16 vCPUs (Intel Xeon).", "Our DFT code, DD-RSH-CAM single point (14 atoms, 25 k-points): 77 s on 16 vCPUs (AMD EPYC).", "Our DFT code, DD-RSH-CAM's screened stand-in single point with band energies (14 atoms, 25 k-points, bands at 6 k-points): 1.8 min on 16 vCPUs (Intel Xeon).", "Our DFT code, r²SCAN single point (14 atoms, 36 k-points): 8 s on 4 vCPUs (AMD EPYC 9R45).", "Our DFT code, r²SCAN single point (14 atoms, 144 k-points): 12 s on 16 vCPUs (AMD EPYC).", "Our DFT code, r²SCAN single point with band energies, 4 runs (14 atoms): from 13 s (100 k-points, bands at 4 k-points) to 29 s (36 k-points, bands at 90 k-points) on 4 vCPUs (Intel Xeon), summing to 86 s.", "Our DFT code, HSE06 single point with band energies (14 atoms, 25 k-points, bands at 6 k-points): 93 s on 16 vCPUs (AMD EPYC).", "Our DFT code, r²SCAN DFPT Γ-point phonons, permittivity and Born charges with their ground state (14 atoms, 36 k-points, further k-points of its own for the field's response): 1.7 min on 4 vCPUs (Intel Xeon 6975P-C).", "pydefect, finite-size charge corrections, 14 runs: 2 to 3 s each on 4 vCPUs (AMD EPYC), summing to 34 s.", "Its runs, timed or not, include those on the perfect crystal, and the semilocal search for the defect's structures."]}}